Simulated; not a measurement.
{"step": "Ti(cyclo[CCHCHCHCH])(CH3)2(Cp)* → Ti(CH3)2(Cp)* + cyclo[CCHCHCHCH]*", "abbreviations": {"Cp": "cyclopentadienyl, C5H5"}, "face": "TiN(100)", "about": "Part of a network of reactions for the thermal atomic layer deposition of TiN on itself. The slab was cut from the crystal at rev-vdW-DF2's lattice (a = 4.230 Å), and is 6.4 Å thick, with its lowest 50% of atoms held and N and Ti outermost. In rev-vdW-DF2 it had the lowest surface energy of 6 endings with the film's own formula, of 6 low-index faces that aren't polar, each in its smallest cell. In rev-vdW-DF2's tests of this slab with Cl, CO and an adatom, a finer k-mesh than the energies' moved an energy of adsorption by up to 0.03 eV (1.4%), a wider cell (where the site was the same) by 0.010 eV (0.5%), and more held layers by 0.12 eV (6.2%), where the percentages are of those energies' mean size. Its low work function can bring the program's warning of density in the vacuum, but 7.5 Å more vacuum moved the energies of NH₃, NH₂ and Br by under 0.001 eV (0.1% of their binding). Vibrations are taken on a rigid slab, so by the reduced mass the stretch of a bond to one of its N, other than H's, can be a quarter or more too low.", "method": "Plane-wave PAW DFT in our DFT code. rev-vdW-DF2 made the structures and vibrations, from starts that learned potentials proposed, and r²SCAN+rVV10, optB88-vdW and RPBE are single points on those structures. optB88-vdW is close kin to rev-vdW-DF2, so their agreement shows little, and RPBE has no dispersion, so it binds large fragments too weakly. A star marks what is adsorbed. Each fragment is alone in its cell on a clean face, where a film that grows is crowded and rough. Energies are electronic, with no zero-point energy unless they say so. The slab is Ti60N60, with its lowest 60 atoms held, in a cell of 1.34 nm² by 27.5 Å, with a dipole correction. Its k-mesh is 2×2 shifted for structures and 2×2 shifted for energies, which are extrapolated from a Gaussian smearing of 0.2 eV. Each energy had a search for lower electronic states. rev-vdW-DF2's also tested for a magnet, and the other methods have spin only where it found one. Wavenumbers are with the slab held still, so by the reduced mass the stretch of a bond to one of its atoms is too low, by up to about half where that atom is much the lighter. Reactants and products are each at their lowest found, and apart, from runs that aren't among those timed here. Atoms count as bonded within 1.22 times the sum of their covalent radii plus 0.1 Å, and hollows of different stacking aren't told apart.", "search": "The learned potential PET-MAD began 32 scans, and refined the lowest, which it also tried at 24 other places. Another learned potential climbed from 32 copies of the lowest tops. DFT tried 1 of the lowest paths, and a lower one may exist. Moves between sites and conformers are taken to be faster than the step. One calculator jumped between all these structures, which is the likely cause of any warning on its trajectory's energy.", "known_errors": ["Against 15 barriers of small molecules on Ru, Rh, Ir and NiAl, derived from measurements (three are those of functionals that match molecular beams, one of them RPBE), the mean absolute error was 0.41 eV (46% of the mean size) in rev-vdW-DF2, 0.50 (55%) in r²SCAN+rVV10, 0.35 (39%) in optB88-vdW and 0.16 (18%) in RPBE. On average rev-vdW-DF2 put the 7 from the gas 0.56 eV (77%) too low, the 5 splittings on the surface 0.29 eV (31%) too low and the 3 recombinations 0.28 eV (22%) too high. In rev-vdW-DF2, 29 differences between them of over 0.2 eV (0.87 on average) were 58% off, and 86% had the right sign. So rev-vdW-DF2 missed our pass mark (0.2 eV and 25%, with differences under 50% off and 85% right in sign). RPBE met it. Trends between faces are barely tested. No measured case had a halogen, a precursor or a large ligand, or was on Mo or a silicide.", "In all 26 whole reactions that were checked against tabulated enthalpies (of metal halides, carbonyls and RuO₄), all four methods put the way from the gaseous precursor to the film too far uphill, by a mean 1.6 to 1.9 eV a molecule (47% to 57% of the mean size). Their spread doesn't show this error, and how it's shared among the steps is unknown.", "A random 162 steps were searched again on PET-MAD alone, about three times as hard and from another seed. In rev-vdW-DF2 its top was over 0.1 eV lower (about 14% of a typical barrier) in 24, and that much higher in 11. Only 10 of the lower ones were converged saddles that lead to the products, and those were at most 0.5 eV lower.", "As a test of the program alone, VASP made r²SCAN+rVV10 single points on the same structures for 1099 steps of smaller fragments without spin. Its barriers differed from our DFT code's by a mean 0.004 eV (0.6% of their mean size), and by at most 0.03."], "outcome": "On the lowest proposed path DFT couldn't converge this step's saddle, so the barrier is only an estimate, which may be too high or too low. The top is no stationary point: DFT relaxed it with its reacting coordinates held where PET-MAD's path was highest, and with springs on any other bond within the adsorbate that was about to part. ", "reaction_energy_eV": {"rev-vdW-DF2": 0.12, "r²SCAN+rVV10": 0.09, "optB88-vdW": 0.14, "RPBE": -0.13, "range": "0.27 eV, 225% of their mean size (0.05 eV without RPBE)", "signs": "differ, but only by RPBE's"}, "in_rev-vdW-DF2": {"apart": {"Ti(cyclo[CCHCHCHCH])(CH3)2(Cp)*": "Ti to 1 N and 4 Ti; C to 1 Ti (×3)", "Ti(CH3)2(Cp)*": "Ti to 1 N and 4 Ti; C to 1 Ti (×2); H to 1 Ti (×2)", "cyclo[CCHCHCHCH]*": "C to 1 Ti (×3)"}, "at_the_top": {"bonds_to_the_slab_Å": {"Ti1–N(s)": [2.0], "Ti1–Ti(s)": [2.93, 2.95, 3.1, 3.1], "C2–Ti(s)": [2.43], "H4–Ti(s)": [2.12], "C6–Ti(s)": [2.38], "C20–Ti(s)": [2.07]}, "own_bonds_Å": {"Ti1–C2": 2.18, "Ti1–C6": 2.21, "Ti1–C10": 2.42, "Ti1–C12": 2.37, "C10–C12": 1.42, "Ti1–C14": 2.37, "C12–C14": 1.43, "Ti1–C16": 2.41, "C14–C16": 1.42, "Ti1–C18": 2.44, "C10–C18": 1.42, "C16–C18": 1.42, "C20–C21": 1.45, "C21–C23": 1.41, "C23–C25": 1.41, "C20–C27": 1.44, "C25–C27": 1.41}, "bader_charge_e": -0.99, "bader_charges_e": {"Ti1": 1.61, "C2": -0.56, "C6": -0.53, "C10": -0.12, "C12": -0.18, "C14": -0.23, "C16": -0.12, "C18": -0.13, "C20": -0.48, "C21": -0.14, "C23": -0.07, "C25": -0.07, "C27": -0.14}, "work_function_eV": {"clean": 3.18, "with_it": 3.76}, "d_band_centre_of_the_bonded_atoms_when_clean_eV": 0.79, "largest_move_of_a_slab_atom_Å": 0.27}}, "notes": ["Whatever has over nine atoms other than H is in a wider cell than the rest. Each energy is taken against its own cell's clean slab."], "notes_on_the_results": {"doubts": ["The minimum just after the top lies 0.22 eV below the products apart, so the way back from there is that much higher."]}, "run_times": ["a search for a fragment's poses with the learned potential PET-MAD (148 atoms): 2,036 s on 16 vCPUs (Intel Xeon).", "a search for a step's saddles with the learned potential PET-MAD (148 atoms): 4,542 s on 16 vCPUs (AMD EPYC).", "rev-vdW-DF2 search for a saddle and its ends in our DFT code, with the learned potential PET-MAD choosing the steps, 2 runs (148 atoms): 1,148 to 4,050 s each on 16 vCPUs (AMD EPYC, Intel Xeon).", "rev-vdW-DF2 relaxation of a slab in our DFT code (120 atoms): 53 s on 16 vCPUs (AMD EPYC).", "rev-vdW-DF2 single point on a slab in our DFT code, with a search for lower electronic states, 3 runs (120 to 148 atoms): 42 to 694 s each on 16 vCPUs (AMD EPYC).", "r²SCAN+rVV10 single point on a slab in our DFT code, with a search for lower electronic states, 2 runs (120 to 148 atoms): 366 to 413 s each on 16 vCPUs (Intel Xeon).", "optB88-vdW single point on a slab in our DFT code, with a search for lower electronic states, 2 runs (120 to 148 atoms): 58 to 87 s each on 16 vCPUs (AMD EPYC, Intel Xeon).", "RPBE single point on a slab in our DFT code, with a search for lower electronic states, 2 runs (120 to 148 atoms): 42 to 153 s each on 16 vCPUs (AMD EPYC, Intel Xeon).", "searches for saddles and their ends with a learned potential, and not DFT (148 atoms): 34 s on one shared H100.", "rev-vdW-DF2 force constants of an adsorbate by finite differences in our DFT code, 5 runs (148 atoms): 898 to 1,927 s each on 16 vCPUs (AMD EPYC, Intel Xeon)."]}